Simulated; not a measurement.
{"formula": "Na3SbO3", "space_group": "I-43m", "property": "point defect", "of": {"defect": "interstitial H"}, "method": {"name": "HSE06 supercell at one k-point, with the atoms held where r²SCAN left them after a search in PBEsol, and corrected for its size", "program": "VASP 6.6.1, with our DFT code for the band gap and the permittivities, and pydefect 0.10.1 for the correction"}, "notes": ["Charges from +1 to −1 were calculated, in a supercell of 56 atoms whose images lie 9.5 Å apart. There, at one mean-value k-point, away from Γ, VASP relaxed eleven defect structures with PBEsol, and then, with r²SCAN, the best at each charge that the defect held. A relaxation stops, often at its first step in the second functional, once it is predicted to gain under 4 meV more in the first or 8 meV in the second, and that gain is counted. One that runs out of steps may have up to 50 meV left. The size correction (after Kumagai and Oba) uses a static permittivity of 6.5.", "Only its likeliest places were calculated, so a lower one may have been missed. Only the nearest neighbours are listed, so longer bonds may be left out.", "The remaining notes are on the crystal's structure and ground state.", "The gap in r²SCAN is typically 20 to 30% too narrow, by our tests."], "caution": "Some of these results are doubtful; see the notes after them.", "structure": {"cell": {"a": 9.465}, "sites": [["Na", "24g", 0.1216, 0.1216, 0.3972], ["Sb", "8c", 0.3547, 0.3547, 0.3547], ["O", "24g", 0.1304, 0.1304, 0.6486]], "relaxed_in": "r²SCAN", "starting_structure": "a calculated one from the Materials Project"}, "values": {"host_band_gap_eV": 4.08, "stable_charges": [1, 0, -1], "transition_levels": [{"charges": "+1/0", "above_valence_band_eV": 2.35, "below_conduction_band_eV": 1.73}, {"charges": "0/-1", "above_valence_band_eV": 2.45, "below_conduction_band_eV": 1.63}]}, "ground_state": {"method": "r²SCAN", "program": "our DFT code", "energy_above_hull_meV_per_atom": 0, "magnetic_order": "none"}, "notes_on_the_results": {"notes": ["VASP then ran HSE06 on three of the defect's structures and on the perfect cell, with the atoms held. Those are the states that were stable in r²SCAN or might become so, and the hybrid hasn't tested any other charge. The valence-band top is the perfect cell's highest level, moved by r²SCAN's step from its k-point to the true top, and the gap of 4.1 eV is HSE06's by our DFT code. These values leave out spin–orbit coupling, which narrows the ground state's gap by 0.05 eV.", "As the Fermi level rises through the gap, the defect's charge goes from +1 to 0, then −1. (+1/0) lies 2.35 eV above the valence-band top and 1.73 eV below the conduction-band bottom. (0/−1) lies 2.45 eV above the valence-band top and 1.63 eV below the conduction-band bottom.", "Counting from the valence-band top, the study from r²SCAN's energies, in the same gap, has (+1/0) at 2.20 eV; (0/−1) at 2.30 eV.", "At a charge of +1, it has 1 O at 1.03 Å. At a charge of 0, with one unpaired electron and 49% of the atoms' spin on one Sb, it has 1 O at 0.98 Å, and one Sb atom has moved 0.7 Å away from it. At a charge of −1, it has 3 Na at 2.28 Å and 3 Sb at 2.68 Å.", "The charge 0 is stable by only 0.05 eV, which is within this method's error, so it may not be stable at all. HSE06 often makes so wide a gap too narrow, by a few tenths of an eV or, in the widest, by over 2 eV, so levels may lie further from one edge or both than is given, and one just inside the true gap may be missed."], "on_the_method": {"known_error": "This sort of defect wasn't checked systematically, but donors' levels deeper than 0.1 eV were 0.3 eV from measured ones on average, and anion vacancies' 0.5 eV."}}, "run_times": {"this_property": ["Our DFT code, HSE06 single point with band energies (28 atoms, 3×3×3 k-mesh, bands at 2 k-points): 69 s on 16 vCPUs (AMD EPYC).", "Our DFT code, r²SCAN single point with band energies (28 atoms, 4×4×4 k-mesh, bands at 4 k-points): 17 s on 4 vCPUs (AMD EPYC).", "Our DFT code, r²SCAN DFPT Γ-point phonons, permittivity and Born charges with their ground state (28 atoms, 3×3×3 k-mesh, further k-points of its own for the field's response): 50 s on 16 vCPUs (AMD EPYC).", "pydefect, finite-size charge corrections, 13 runs: 2 to 3 s each on 4 vCPUs (AMD EPYC), summing to 32 s.", "Its runs, timed or not, include those on the perfect crystal, and the semilocal search for the defect's structures."]}}